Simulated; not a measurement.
{"formula": "Ca", "space_group": "Fm-3m", "property": "sound speeds, the Debye temperature, and rough estimates of the thermal conductivity", "method": {"name": "Christoffel's equation for sound, starting from the crystal as relaxed in vdW-DF2", "program": "VASP 6.6.1", "run_in": "vdW-DF2", "by_quantity": ["Debye temperature, longitudinal speed of sound, transverse speed of sound: vdW-DF2, from the elastic constants"], "in_general": "The elastic constants, from strained cells in the ground state's own method, give the speeds and the Debye temperature. Cahill's model gives the conductivity of a glass, and Slack's formula a rough one for the crystal, with no scattering calculated and the anharmonicity guessed from Poisson's ratio. In our test on 51 measured crystals, with r²SCAN's elastic constants, Slack's was typically off by a factor of 2.6, either way. The ground state's own program gives the stresses. Our own scripts fit the elastic constants to them, and apply the published formulas."}, "structure": {"cell": {"a": 5.484}, "sites": [["Ca", "4a", 0, 0, 0]], "relaxed_in": "vdW-DF2", "starting_structure": "a measured one from the Crystallography Open Database"}, "values": {"longitudinal_sound_speed_of_a_polycrystal_in_km/s": 3.99, "shear_sound_speed_of_a_polycrystal_in_km/s": 1.96, "Debye_mean_of_the_sound_speeds_in_km/s": 2.17, "highest_sound_speed_in_any_direction_in_km/s": 4.3, "lowest_sound_speed_in_any_direction_in_km/s": 1.44, "acoustic_impedance_of_a_polycrystal_in_MRayl": 6.4, "Debye_temperature_from_the_elastic_constants_in_K": 187, "least_lattice_thermal_conductivity_at_300_K_by_Cahill's_model_in_W/(m_K)": 0.36, "lattice_thermal_conductivity_at_300_K_by_Slack's_formula_in_W/(m_K)": null}, "notes_on_the_results": {"notes": ["Sound, from the elastic constants by VASP's vdW-DF2: in a polycrystal 3.99 km/s lengthwise and 1.96 in shear, from a bulk modulus of 17.4 GPa, a shear modulus of 6.2 GPa and a density of 1.61 g/cm³. Its acoustic impedance is 6.4 MRayl.", "The three waves' speeds in km/s are 3.68, 2.41 and 2.41 along a. Over all directions they range from 1.44 to 4.30.", "Debye temperature: 187 K, from a mean speed of 2.17 km/s, which is over the single crystal's directions and weights the slowest waves most.", "Cahill's model gives 0.36 W/(m K) at 300 K for the conductivity that its lattice would have as a glass, which is roughly the least that it could have.", "In vdW-DF2 it is a metal, whose electrons carry and scatter heat, so Slack's estimate is left out."]}, "run_times": {"this_calculation": ["The learned potential PET-OMat, finite-difference Hessian to precondition DFT's relaxation, 2 runs (1 atom): 1 s each on 4 vCPUs (AMD EPYC).", "VASP, vdW-DF2 relaxation in a fixed cell for the elastic constants, 2 runs (1 atom, 21×21×21 k-mesh, 1 step): 1.9 min each on 16 vCPUs (AMD EPYC).", "Together these used 60 vCPU-minutes."]}}